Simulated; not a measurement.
{"material": "amorphous SiO₂/largely crystalline HfO₂ with an oxide layer of 75% Ge and 25% Th", "family": "dipole layers between amorphous silica and largely crystalline hafnia", "design": {"dopant": "Ge", "codopant": "Th", "share": 25}, "added_cations_1e14_per_cm2": {"Ge": 5.44, "Th": 1.81}, "method": "Learned potentials made this structure. NEP89 quenched the two films, and PET-MAD relaxed them, and then, with every mass set to 25 u, melted the middle of the stack at 5000 K, held it at 3200 K for 4.5 ps, cooled it to 1400 K in 9 ps and then to 100 K, and relaxed it. r²SCAN at 500 eV (PAW, Γ point, dipole correction) then relaxed it for up to 12 steps, towards 0.12 eV/Å. Atoms tagged 0 stayed where the potentials put them, and those tagged 2 moved as one body. The undoped stacks' and crystalline oxides' values were calculated beforehand in the DFT code, with the same PAW files. A threshold shift is the vacuum step of a blank, which is the same stack with a layer of HfO₂, less this stack's.", "check_against_measurements": "This method missed its check: for six elements, differences between mean shifts were 0.32 V off, where 0.25 was allowed and predicting no change gives 0.44. That supports a large change's direction, and not its size. The other quantities are unchecked. No measured shift was compared for Ge. No measured shift was compared for Th.", "limits": "There is no silicon channel, gate metal or fixed charge, and the layer was put at the interface by hand. The potentials have no explicit long-range electrostatics. PET-MAD's energies favour large dipoles more than r²SCAN's do, so it probably exaggerates differences between layers. The slab's free faces can set its gap. The melt's height is fixed by an assumed volume for each oxide, which the added thickness mostly repeats.", "note": "This is one small glass. Its step scatters from glass to glass by 0.6 to 1.2 V, depending on the layer, so only the mean of many is a prediction. A state's shares are as the DFT code divides it among the atoms, and another division would give other shares.", "zero_of_the_shifts": "The blank only adds HfO₂ to HfO₂, which should shift nothing, yet its vacuum step lies 0.26 ± 0.05 V from that of the stack with no layer, for an unknown cause. So the zero of these shifts is unsure by about that much, and those from the blank were mostly more negative than the measured ones. This layer's mean shift is negative from the blank and positive from the stack with no layer, so the calculation doesn't show which way it moves a threshold.", "threshold_shift_of_all_cells_V": {"mean": -0.106, "standard_error": 0.07, "cells": 124, "mean_from_the_stack_with_no_layer": 0.166}, "r2SCAN": {"vacuum_step_hafnia_less_silica_eV": -1.774, "slab_gap_eV": 4.327, "highest_filled_state_shares": {"Si": 0.03, "O": 0.93, "Hf": 0.0, "Ge": 0.0, "Th": 0.03}, "lowest_empty_state_shares": {"Si": 0.0, "O": 0.4, "Hf": 0.57, "Ge": 0.02, "Th": 0.0}, "threshold_shift_V": -0.248, "largest_force_left_eV_per_angstrom": 0.092, "dopants": {"Ge": {"effective_coordination_number": 4.1, "oxygen_bond_angstrom": 1.767, "share_of_its_oxygens_on_Si": 0.25, "share_of_its_oxygens_on_Hf": 0.62}, "Th": {"effective_coordination_number": 6.81, "oxygen_bond_angstrom": 2.389, "share_of_its_oxygens_on_Si": 0.31, "share_of_its_oxygens_on_Hf": 0.46}}, "Si_O_Si_bridges": 43, "oxygens_on_one_Si": 10, "O_O_bonds": 0}, "structure_from_the_learned_potentials": {"cell_angstrom": [10.5, 10.5, 29.0], "elements": "Si O Si O Si O Si Si O O O Si O Si O O O Si O O O O Si O Si O O O O Si O O O O O O Si Si Si Si Si O O O O O Si O O O O O O O O O Si O O O Si Si O O O Si O Si O O Si Si O O Hf Hf O O Hf O Hf O O O O Hf Hf O Hf O Hf O O Hf O O O O O Hf O Hf O O O O Hf O O O O Hf O O Hf O O Hf Hf O O Hf O Hf Hf O Hf O O O Hf O O O Hf O O O O O O Hf Hf O O Ge O O O O Ge O Ge Ge O O O O O Th O O Th O O O Ge Ge", "tags": "010100001111110111111101100110010010111010000111100000100001010011010010121221122121122112221112211121211111221211112211122212121221221222121222111111111111111111111111", "positions_angstrom": [[3.743, 9.258, 7.104], [5.678, 3.286, 10.521], [0.996, 9.025, 6.262], [3.86, 1.297, 10.775], [5.669, 6.847, 7.27], [3.729, 0.395, 7.317], [1.188, 6.043, 5.943], [9.689, 3.949, 5.712], [8.171, 10.347, 15.083], [0.988, 3.538, 18.631], [2.674, 5.994, 10.778], [8.677, 1.329, 9.178], [1.487, 5.782, 15.492], [1.843, 4.572, 10.558], [6.398, 7.084, 8.695], [7.732, 9.277, 12.59], [3.337, 9.63, 15.686], [8.014, 3.57, 13.603], [0.46, 4.618, 9.708], [8.708, 0.107, 10.285], [7.585, 3.199, 12.126], [1.504, 4.556, 12.226], [3.985, 4.706, 6.064], [6.805, 1.038, 20.075], [7.059, 0.996, 15.316], [5.349, 4.508, 5.138], [6.988, 3.467, 6.972], [8.438, 2.83, 9.819], [5.633, 0.327, 14.858], [10.188, 5.199, 8.377], [9.614, 4.097, 7.339], [1.247, 8.14, 10.237], [8.946, 6.193, 8.662], [3.477, 3.138, 6.303], [4.253, 1.503, 16.619], [4.702, 2.614, 8.384], [4.068, 0.529, 15.208], [8.68, 9.268, 11.258], [4.306, 2.651, 9.958], [4.295, 1.884, 7.0], [7.261, 3.658, 10.643], [2.595, 9.152, 5.955], [4.532, 5.652, 7.315], [8.241, 4.316, 5.006], [0.747, 9.041, 7.873], [2.921, 3.522, 10.019], [2.269, 6.05, 12.363], [8.211, 7.94, 10.426], [1.352, 7.34, 12.713], [8.18, 1.117, 5.968], [0.695, 7.567, 5.596], [9.844, 1.242, 7.977], [0.072, 10.287, 5.774], [0.232, 5.026, 5.125], [1.819, 0.136, 9.686], [2.716, 5.594, 5.539], [6.854, 4.629, 5.821], [5.634, 1.477, 6.188], [7.288, 1.22, 8.379], [7.328, 2.407, 14.554], [9.772, 1.103, 6.326], [2.375, 0.668, 11.143], [5.046, 8.304, 6.767], [3.22, 8.6, 8.497], [7.377, 5.279, 10.44], [7.698, 6.635, 9.586], [6.85, 6.189, 6.33], [1.785, 9.121, 9.089], [0.929, 5.877, 7.554], [10.278, 2.436, 5.528], [1.154, 8.646, 11.773], [7.044, 1.832, 6.883], [7.018, 1.558, 16.863], [3.092, 3.103, 21.981], [6.707, 5.974, 15.599], [1.843, 6.595, 23.567], [5.947, 4.849, 23.991], [6.723, 7.858, 14.967], [2.84, 10.235, 19.816], [0.697, 4.846, 23.994], [1.844, 3.097, 23.567], [4.15, 1.41, 20.188], [8.342, 3.096, 21.982], [6.949, 8.196, 20.116], [1.677, 1.397, 19.822], [9.755, 8.345, 22.463], [7.094, 3.097, 23.568], [5.901, 2.968, 18.929], [2.799, 3.119, 19.914], [0.699, 8.346, 23.988], [4.506, 8.349, 22.463], [5.621, 10.099, 22.178], [4.255, 4.824, 20.296], [5.441, 4.927, 18.502], [6.742, 9.824, 18.231], [0.699, 1.347, 23.99], [8.341, 6.6, 21.981], [9.455, 9.962, 18.335], [3.594, 3.744, 18.031], [5.477, 8.278, 18.72], [3.14, 4.85, 23.94], [7.615, 2.92, 20.043], [0.369, 6.594, 22.178], [7.238, 4.947, 14.021], [4.258, 8.323, 20.378], [1.766, 8.472, 19.971], [8.121, 9.992, 19.85], [9.506, 8.264, 20.288], [0.372, 3.097, 22.177], [3.09, 10.096, 21.98], [1.598, 2.214, 16.468], [9.756, 4.845, 22.464], [1.803, 4.882, 20.574], [6.972, 4.976, 19.915], [8.13, 6.625, 19.625], [2.322, 9.757, 12.033], [8.391, 1.351, 23.939], [1.842, 10.096, 23.565], [10.192, 6.553, 15.999], [8.665, 3.243, 18.404], [1.237, 6.399, 18.613], [9.756, 1.348, 22.464], [5.948, 1.347, 23.993], [7.092, 6.598, 23.566], [5.606, 1.024, 18.385], [3.141, 8.347, 23.938], [2.891, 6.666, 19.951], [3.14, 1.349, 23.933], [6.66, 6.662, 17.959], [8.388, 4.848, 23.936], [4.506, 4.848, 22.464], [9.529, 5.081, 20.255], [8.391, 8.348, 23.94], [8.34, 10.099, 21.982], [0.266, 8.421, 18.597], [5.62, 3.098, 22.179], [3.091, 6.598, 21.981], [5.949, 8.35, 23.99], [4.242, 9.949, 18.399], [0.367, 10.096, 22.178], [4.679, 5.972, 15.91], [4.508, 1.347, 22.462], [7.094, 10.098, 23.569], [5.62, 6.599, 22.176], [1.562, 10.13, 17.921], [0.516, 5.0, 19.385], [3.231, 3.801, 15.07], [0.626, 0.159, 15.12], [9.341, 7.676, 14.656], [6.49, 4.207, 16.774], [3.158, 2.904, 16.56], [9.474, 2.418, 16.172], [3.198, 5.576, 15.104], [8.107, 3.396, 16.703], [9.62, 3.472, 13.714], [9.388, 6.985, 17.952], [3.464, 6.028, 13.436], [3.125, 1.322, 14.224], [10.16, 9.219, 11.942], [0.952, 2.225, 14.056], [8.734, 5.124, 16.174], [9.286, 1.378, 20.264], [10.449, 1.554, 18.056], [0.847, 8.191, 16.563], [1.406, 1.684, 11.927], [4.163, 6.661, 18.437], [8.009, 8.793, 14.272], [1.634, 9.718, 16.134]]}, "structure_after_r2SCAN": {"cell_angstrom": [10.5, 10.5, 29.0], "elements": "Si O Si O Si O Si Si O O O Si O Si O O O Si O O O O Si O Si O O O O Si O O O O O O Si Si Si Si Si O O O O O Si O O O O O O O O O Si O O O Si Si O O O Si O Si O O Si Si O O Hf Hf O O Hf O Hf O O O O Hf Hf O Hf O Hf O O Hf O O O O O Hf O Hf O O O O Hf O O O O Hf O O Hf O O Hf Hf O O Hf O Hf Hf O Hf O O O Hf O O O Hf O O O O O O Hf Hf O O Ge O O O O Ge O Ge Ge O O O O O Th O O Th O O O Ge Ge", "tags": "010100001111110111111101100110010010111010000111100000100001010011010010121221122121122112221112211121211111221211112211122212121221221222121222111111111111111111111111", "positions_angstrom": [[3.743, 9.258, 7.104], [5.723, 3.244, 10.544], [0.996, 9.025, 6.262], [3.881, 1.307, 10.757], [5.669, 6.847, 7.27], [3.729, 0.395, 7.317], [1.188, 6.043, 5.943], [9.689, 3.949, 5.712], [8.602, 11.007, 14.786], [1.501, 4.126, 18.547], [2.729, 6.09, 10.612], [8.68, 1.343, 9.17], [1.934, 6.321, 15.382], [1.928, 4.646, 10.498], [6.398, 7.084, 8.695], [7.807, 9.478, 12.584], [3.832, 10.215, 15.576], [8.336, 4.115, 13.441], [0.494, 4.65, 9.72], [8.747, 0.114, 10.241], [7.617, 3.42, 12.199], [1.784, 4.65, 12.201], [3.985, 4.706, 6.064], [7.348, 1.626, 19.981], [7.487, 1.599, 15.217], [5.349, 4.508, 5.138], [6.988, 3.467, 6.972], [8.444, 2.818, 9.871], [6.076, 0.977, 14.683], [10.188, 5.199, 8.377], [9.614, 4.097, 7.339], [1.255, 8.183, 10.226], [8.946, 6.193, 8.662], [3.477, 3.138, 6.303], [4.744, 2.08, 16.5], [4.702, 2.614, 8.384], [4.507, 1.138, 15.077], [8.702, 9.31, 11.233], [4.34, 2.657, 9.959], [4.295, 1.884, 7.0], [7.28, 3.691, 10.665], [2.595, 9.152, 5.955], [4.532, 5.652, 7.315], [8.241, 4.316, 5.006], [0.747, 9.041, 7.873], [2.979, 3.564, 9.986], [2.468, 6.187, 12.224], [8.187, 7.962, 10.456], [1.435, 7.363, 12.652], [8.18, 1.117, 5.968], [0.695, 7.567, 5.596], [9.844, 1.242, 7.977], [0.072, 10.287, 5.774], [0.232, 5.026, 5.125], [1.823, 0.173, 9.682], [2.716, 5.594, 5.539], [6.854, 4.629, 5.821], [5.634, 1.477, 6.188], [7.288, 1.22, 8.379], [7.779, 3.143, 14.688], [9.772, 1.103, 6.326], [2.385, 0.718, 11.138], [5.046, 8.304, 6.767], [3.22, 8.6, 8.497], [7.364, 5.3, 10.41], [7.701, 6.662, 9.585], [6.85, 6.189, 6.33], [1.793, 9.156, 9.081], [0.929, 5.877, 7.554], [10.278, 2.436, 5.528], [1.178, 8.688, 11.758], [7.044, 1.832, 6.883], [7.504, 2.053, 16.784], [3.62, 3.701, 21.89], [7.117, 6.498, 15.422], [2.371, 7.193, 23.476], [6.474, 5.448, 23.9], [7.201, 8.472, 15.191], [3.366, 10.819, 19.717], [1.224, 5.444, 23.903], [2.371, 3.695, 23.476], [4.672, 2.006, 20.109], [8.869, 3.695, 21.891], [7.483, 8.784, 20.046], [2.201, 1.976, 19.7], [10.283, 8.943, 22.372], [7.621, 3.696, 23.477], [6.445, 3.546, 18.85], [3.303, 3.698, 19.831], [1.227, 8.944, 23.897], [5.033, 8.947, 22.372], [6.148, 10.697, 22.087], [4.776, 5.422, 20.214], [5.994, 5.494, 18.469], [7.27, 10.393, 18.166], [1.226, 1.946, 23.899], [8.868, 7.198, 21.89], [9.987, 10.543, 18.259], [4.109, 4.306, 17.96], [6.019, 8.847, 18.635], [3.667, 5.449, 23.849], [8.182, 3.508, 19.923], [0.897, 7.192, 22.087], [7.634, 5.556, 13.779], [4.796, 8.895, 20.283], [2.3, 9.06, 19.889], [8.643, 10.571, 19.756], [10.039, 8.838, 20.198], [0.899, 3.696, 22.086], [3.618, 10.695, 21.889], [2.108, 2.743, 16.404], [10.284, 5.444, 22.373], [2.321, 5.47, 20.501], [7.512, 5.542, 19.883], [8.65, 7.202, 19.549], [2.33, 9.812, 12.028], [8.918, 1.949, 23.848], [2.37, 10.694, 23.474], [10.653, 7.138, 15.891], [9.148, 3.815, 18.216], [1.776, 6.996, 18.549], [10.284, 1.946, 22.373], [6.476, 1.946, 23.902], [7.62, 7.196, 23.475], [6.127, 1.604, 18.306], [3.668, 8.946, 23.847], [3.433, 7.245, 19.853], [3.668, 1.947, 23.842], [7.195, 7.215, 17.951], [8.915, 5.447, 23.845], [5.033, 5.447, 22.373], [10.057, 5.646, 20.16], [8.919, 8.946, 23.849], [8.868, 10.697, 21.891], [0.797, 8.993, 18.514], [6.147, 3.696, 22.088], [3.618, 7.196, 21.89], [6.476, 8.948, 23.899], [4.767, 10.531, 18.317], [0.895, 10.695, 22.087], [5.108, 6.624, 15.603], [5.036, 1.946, 22.371], [7.622, 10.696, 23.478], [6.147, 7.198, 22.085], [2.081, 10.687, 17.836], [1.048, 5.594, 19.295], [3.738, 4.344, 14.995], [1.05, 0.674, 15.116], [9.773, 8.306, 14.606], [6.961, 4.82, 16.677], [3.646, 3.479, 16.488], [10.028, 3.006, 16.007], [3.615, 6.099, 14.908], [8.607, 3.977, 16.486], [9.918, 3.963, 13.421], [9.922, 7.528, 17.857], [3.753, 6.336, 13.172], [3.512, 1.875, 14.101], [10.178, 9.227, 11.915], [1.263, 2.681, 13.999], [9.189, 5.69, 15.958], [9.827, 2.001, 20.153], [10.958, 2.14, 17.94], [1.37, 8.727, 16.471], [1.483, 1.782, 11.932], [4.691, 7.227, 18.32], [8.374, 9.334, 14.252], [2.144, 10.262, 16.063]]}, "run_times": ["melt and quench of 2 cells with the learned potential PET-MAD, 64 runs (168 atoms): 2,076 to 5,942 s each on 4 vCPUs (AMD EPYC, Intel Xeon).", "r²SCAN relaxation, 127 runs (168 atoms): 163 to 1,431 s each on 16 vCPUs (AMD EPYC, Intel Xeon).", "HSE06 single point, 4 runs (168 atoms): 518 to 877 s each on 16 vCPUs (AMD EPYC, Intel Xeon)."]}